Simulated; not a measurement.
{"material": "TiN(001) on LaAlO₃(10−14) (rhombohedral perovskite structure)", "family": "metal films on oxides and halides", "design": {"metal": "TiN(001)", "substrate": "LaAlO3(10-14)"}, "interface": "TiN(001) on LaAlO₃(10−14) (rhombohedral perovskite structure)", "metal_structure": "rock salt", "model": "A clean film on a clean face, at 0 K. It is strained to a common cell with at least six of its atoms to a layer, and never to a smaller one or a multiple of that, even where the two lattices match, so it usually meets the face at many different sites. The work of adhesion is the work to part them, or twice the metal's surface energy if that is less. The contact angle follows from it by the Young–Dupré equation.", "method": "r²SCAN+rVV10 with PAW at 450 eV, in the DFT code. The learned potential PET-MAD searched for the face's reconstruction and the film's placing, and DFT relaxed the lowest that it found, with the ceramic's lower half held and the film's outer layers rigid. There is no dipole correction. Each material's crystal and surface energy, and an insulator's band edges, were calculated once beforehand, and aren't among this design's timed runs.", "check_against_measurements": {"summary": "The work of adhesion was compared with published wetting, mostly read at second hand (Harding 1970, Ogino 1973, Li 1992, Gladkikh 2015, and others). Nearly all is of liquid drops, whose works were divided by 0.78, the median ratio of the liquids' measured tensions to the calculated surface energies. On 46 pairs, changes were 0.73 J/m² off, against 0.84 for predicting none, but changes of substrate alone were no better than predicting none, and Fe, Co and Ni on silica came out about 1 J/m² too low. So the least change is supported only for a change of metal. A single contact angle, fitted to all pairs, does better, at 0.60. Pairs that reacted in the laboratory were left out, though some are allowed here, such as Ti on MgO. The angle was not scored, and the height and the barrier are unchecked. Three pairs that were found later, on Y₂O₃ and BaTiO₃, were missed by 0.4 to 0.6 J/m², and leave those figures nearly as they are. Only 16 of the listed crystals were compared, so the rest are unchecked, as are films of Sb, Bi and compounds.", "properties": {"work of adhesion": {"bar": "missed, with an error in a change of 0.73 J/m² where at most 0.45 was allowed, and 73% of signs right where 80% were needed", "least_change_taken_as_resolved": "0.8 J/m²"}}, "failed": {"a work of adhesion's change between two substrates": "an error in a change of 0.68 J/m², against a bar of 0.45 and 0.60 for predicting no change"}}, "warnings": ["A barrier below about 1 eV may be no barrier at all, since r²SCAN's Fermi level stops near its own conduction edge, which lies up to 0.8 eV below HSE06's.", "The film is perfectly ordered, and none of its elements is let gather at a face. Its contact angle is only formal."], "work_of_adhesion_J_per_m2": 1.17, "work_to_part_J_per_m2": 1.17, "work_to_part_before_sides_relax_J_per_m2": 1.6, "work_to_part_by_PET_MAD_J_per_m2": 0.91, "given_back_as_sides_relax_J_per_m2": {"film": 0.2, "ceramic": 0.23}, "contact_angle_degrees": 110, "metal_surface_energy_J_per_m2": 1.78, "ceramic_surface_energy_mean_of_both_faces_J_per_m2": 1.85, "first_layer_above_highest_ceramic_atom_angstrom": 2.0, "first_layer_to_nearest_ceramic_atom": {"N–O": {"least_angstrom": 2.48, "mean_angstrom": 2.76, "film_atoms": 9, "film_atoms_near_the_least": 4, "near_means_within_angstrom": 0.35}, "N–La": {"least_angstrom": 2.84, "mean_angstrom": 3.44, "film_atoms": 9, "film_atoms_near_the_least": 3, "near_means_within_angstrom": 0.35}, "N–Al": {"least_angstrom": 3.05, "mean_angstrom": 3.57, "film_atoms": 9, "film_atoms_near_the_least": 4, "near_means_within_angstrom": 0.35}, "Ti–O": {"least_angstrom": 2.06, "mean_angstrom": 2.61, "film_atoms": 9, "film_atoms_near_the_least": 4, "near_means_within_angstrom": 0.35}, "Ti–La": {"least_angstrom": 3.39, "mean_angstrom": 3.56, "film_atoms": 9, "film_atoms_near_the_least": 8, "near_means_within_angstrom": 0.35}, "Ti–Al": {"least_angstrom": 3.39, "mean_angstrom": 3.61, "film_atoms": 9, "film_atoms_near_the_least": 7, "near_means_within_angstrom": 0.35}}, "in_the_top_angstrom_of_a_cell_of_the_bare_face": "4 O and 2 La", "area_angstrom2": 81.0, "film_principal_strains": [0.0339, -0.025], "angle_as_laid_between_film_shortest_in_plane_bond_and_face_shortest_repeat_degrees": 11.4, "k_mesh": [3, 3, 1], "electron_barrier_with_HSE06_edges_eV": 0.8, "ceramic_HSE06_gap_on_its_mesh_eV": 5.29, "barrier_range_over_the_middle_atoms_eV": 0.31, "barrier_definition": "The bulk's HSE06 conduction edge, lined up on the electrostatic potential at the slab's middle atoms, less the slab's r²SCAN+rVV10 Fermi level. The range is the span of those atoms' line-ups. That span is between single sites of a thin, relaxed slab, and isn't the mean's error. In 173 test designs the innermost atoms alone moved the mean by at most about 0.25 eV.", "bulk_HSE06_and_r2SCAN_edges_seconds_on_16_CPUs": 36, "crystals": ["LaAlO₃ is indexed in R-3c, with a = 5.353 Å, c = 13.077 Å, as DFT relaxed it. It started from the Crystallography Open Database's entry 1521190, which PET-MAD relaxed first."], "structure_relaxed_by_PET_MAD": {"cell_angstrom": [[-9.266, 0.0, 0.0], [-3.081, -8.739, 0.0], [0.0, 0.0, 29.446]], "elements": ["O", "O", "O", "O", "La", "La", "Al", "Al", "Al", "Al", "La", "La", "O", "O", "O", "O", "O", "O", "O", "O", "O", "O", "O", "O", "La", "La", "La", "La", "Al", "Al", "Al", "Al", "O", "O", "O", "O", "O", "O", "O", "O", "O", "O", "O", "O", "La", "La", "La", "La", "Al", "Al", "Al", "Al", "O", "O", "O", "O", "O", "O", "O", "O", "O", "O", "O", "O", "La", "La", "Al", "Al", "La", "La", "Al", "Al", "O", "O", "O", "O", "O", "O", "O", "O", "Ti", "Ti", "Ti", "Ti", "Ti", "Ti", "Ti", "Ti", "Ti", "N", "N", "N", "N", "N", "N", "N", "N", "N", "Ti", "Ti", "Ti", "Ti", "Ti", "Ti", "Ti", "Ti", "Ti", "N", "N", "N", "N", "N", "N", "N", "N", "N", "Ti", "Ti", "Ti", "Ti", "Ti", "Ti", "Ti", "Ti", "Ti", "N", "N", "N", "N", "N", "N", "N", "N", "N", "Ti", "Ti", "Ti", "Ti", "Ti", "Ti", "Ti", "Ti", "Ti", "N", "N", "N", "N", "N", "N", "N", "N", "N"], "positions_angstrom": [[-8.274, -7.912, 5.5], [-2.1, -3.542, 5.5], [-7.125, -2.988, 5.5], [-4.033, -7.357, 5.5], [-6.18, -1.087, 6.442], [-3.088, -5.456, 6.442], [-6.291, -4.184, 6.59], [-3.198, -8.553, 6.59], [-2.95, -2.358, 6.59], [-9.124, -6.727, 6.59], [-6.166, -7.653, 6.442], [-9.259, -3.283, 6.442], [-10.776, -7.679, 6.476], [-4.602, -3.309, 6.476], [-1.564, -1.055, 6.476], [-7.738, -5.425, 6.476], [-3.945, -1.035, 7.612], [-10.119, -5.405, 7.612], [-5.375, -5.561, 7.612], [-8.467, -1.192, 7.612], [-8.512, -7.495, 8.087], [-2.338, -3.126, 8.087], [-6.812, -3.35, 8.087], [-3.719, -7.72, 8.087], [-1.53, -1.082, 9.212], [-7.704, -5.452, 9.212], [-4.616, -3.268, 9.212], [-10.79, -7.638, 9.212], [-7.697, -8.734, 9.183], [-10.79, -4.365, 9.183], [-7.71, -2.17, 9.183], [-4.617, -6.54, 9.183], [-6.096, -7.725, 9.175], [-9.189, -3.355, 9.175], [-6.226, -0.996, 9.175], [-3.133, -5.365, 9.175], [-5.511, -5.448, 10.459], [-8.604, -1.079, 10.459], [-3.884, -1.201, 10.459], [-10.058, -5.57, 10.459], [-8.339, -7.633, 10.608], [-2.165, -3.263, 10.608], [-6.884, -3.141, 10.608], [-3.792, -7.511, 10.608], [-6.132, -1.075, 11.804], [-3.077, -5.43, 11.798], [-6.143, -7.626, 11.804], [-9.232, -3.245, 11.795], [-6.139, -4.344, 11.882], [-12.29, -8.714, 11.86], [-3.074, -2.181, 11.882], [-9.27, -6.546, 11.856], [-10.713, -7.72, 11.861], [-4.548, -3.347, 11.866], [-1.555, -0.986, 11.939], [-7.763, -5.387, 11.939], [-3.953, -0.993, 13.038], [-10.213, -5.49, 13.047], [-5.324, -5.592, 13.034], [-8.347, -1.114, 13.033], [-6.768, -3.283, 13.402], [-3.686, -7.634, 13.529], [-8.525, -7.589, 13.533], [-2.364, -3.202, 13.404], [-1.479, -1.055, 14.529], [-7.71, -5.443, 14.523], [-4.486, -0.158, 14.555], [-10.686, -4.44, 14.433], [-4.588, -3.26, 14.645], [-10.753, -7.62, 14.632], [-7.775, -2.092, 14.429], [-4.708, -6.366, 14.555], [-6.111, -7.655, 14.746], [-9.204, -3.3, 14.294], [-6.138, -1.099, 14.806], [-3.087, -5.372, 14.822], [-5.691, -5.12, 15.564], [-8.745, -1.127, 15.602], [-3.511, -1.412, 15.565], [-9.73, -5.442, 15.593], [-9.155, -1.785, 17.556], [-12.367, -1.796, 17.571], [-12.313, -4.774, 17.706], [-12.325, -7.655, 17.845], [-15.416, -1.783, 17.717], [-15.36, -4.757, 17.57], [-15.403, -7.647, 17.717], [-9.312, -4.778, 17.557], [-18.479, -7.645, 17.848], [-16.932, -3.279, 17.444], [-10.791, -3.278, 17.439], [-10.83, -6.251, 17.694], [-7.63, -0.308, 17.698], [-13.864, -3.275, 17.488], [-13.818, -6.238, 17.64], [-10.773, -0.351, 17.535], [-16.954, -6.206, 17.533], [-13.91, -0.318, 17.644], [-7.695, -0.408, 19.77], [-10.799, -0.417, 19.709], [-10.763, -3.262, 19.659], [-10.772, -6.149, 19.768], [-13.841, -0.384, 19.751], [-13.865, -3.279, 19.678], [-13.888, -6.175, 19.749], [-16.969, -3.297, 19.66], [-16.933, -6.141, 19.71], [-9.227, -1.829, 19.67], [-12.324, -1.834, 19.678], [-12.321, -4.726, 19.709], [-12.327, -7.657, 19.765], [-15.406, -1.832, 19.712], [-15.402, -4.725, 19.678], [-15.404, -7.648, 19.713], [-9.234, -4.73, 19.67], [-18.482, -7.641, 19.767], [-9.231, -1.822, 21.834], [-12.32, -1.822, 21.834], [-12.317, -4.735, 21.834], [-12.315, -7.648, 21.834], [-15.409, -1.822, 21.834], [-15.406, -4.735, 21.834], [-15.404, -7.648, 21.834], [-9.228, -4.735, 21.834], [-18.492, -7.648, 21.834], [-16.952, -3.278, 21.834], [-10.774, -3.278, 21.834], [-10.772, -6.191, 21.834], [-7.688, -0.365, 21.834], [-13.863, -3.278, 21.834], [-13.86, -6.191, 21.834], [-10.777, -0.365, 21.834], [-16.949, -6.191, 21.834], [-13.865, -0.365, 21.834], [-7.688, -0.365, 23.946], [-10.777, -0.365, 23.946], [-10.774, -3.278, 23.946], [-10.772, -6.191, 23.946], [-13.865, -0.365, 23.946], [-13.863, -3.278, 23.946], [-13.86, -6.191, 23.946], [-16.952, -3.278, 23.946], [-16.949, -6.191, 23.946], [-9.231, -1.822, 23.946], [-12.32, -1.822, 23.946], [-12.317, -4.735, 23.946], [-12.315, -7.648, 23.946], [-15.409, -1.822, 23.946], [-15.406, -4.735, 23.946], [-15.404, -7.648, 23.946], [-9.228, -4.735, 23.946], [-18.492, -7.648, 23.946]]}, "structure_relaxed_by_DFT": {"cell_angstrom": [[-9.266, 0.0, 0.0], [-3.081, -8.739, 0.0], [0.0, 0.0, 29.446]], "elements": ["O", "O", "O", "O", "La", "La", "Al", "Al", "Al", "Al", "La", "La", "O", "O", "O", "O", "O", "O", "O", "O", "O", "O", "O", "O", "La", "La", "La", "La", "Al", "Al", "Al", "Al", "O", "O", "O", "O", "O", "O", "O", "O", "O", "O", "O", "O", "La", "La", "La", "La", "Al", "Al", "Al", "Al", "O", "O", "O", "O", "O", "O", "O", "O", "O", "O", "O", "O", "La", "La", "Al", "Al", "La", "La", "Al", "Al", "O", "O", "O", "O", "O", "O", "O", "O", "Ti", "Ti", "Ti", "Ti", "Ti", "Ti", "Ti", "Ti", "Ti", "N", "N", "N", "N", "N", "N", "N", "N", "N", "Ti", "Ti", "Ti", "Ti", "Ti", "Ti", "Ti", "Ti", "Ti", "N", "N", "N", "N", "N", "N", "N", "N", "N", "Ti", "Ti", "Ti", "Ti", "Ti", "Ti", "Ti", "Ti", "Ti", "N", "N", "N", "N", "N", "N", "N", "N", "N", "Ti", "Ti", "Ti", "Ti", "Ti", "Ti", "Ti", "Ti", "Ti", "N", "N", "N", "N", "N", "N", "N", "N", "N"], "positions_angstrom": [[-8.274, -7.912, 5.5], [-2.1, -3.542, 5.5], [-7.125, -2.988, 5.5], [-4.033, -7.357, 5.5], [-6.18, -1.087, 6.442], [-3.088, -5.456, 6.442], [-6.291, -4.184, 6.59], [-3.198, -8.553, 6.59], [-2.95, -2.358, 6.59], [-9.124, -6.727, 6.59], [-6.166, -7.653, 6.442], [-9.259, -3.283, 6.442], [-10.776, -7.679, 6.476], [-4.602, -3.309, 6.476], [-1.564, -1.055, 6.476], [-7.738, -5.425, 6.476], [-3.945, -1.035, 7.612], [-10.119, -5.405, 7.612], [-5.375, -5.561, 7.612], [-8.467, -1.192, 7.612], [-8.512, -7.495, 8.087], [-2.338, -3.126, 8.087], [-6.812, -3.35, 8.087], [-3.719, -7.72, 8.087], [-1.53, -1.082, 9.212], [-7.704, -5.452, 9.212], [-4.616, -3.268, 9.212], [-10.79, -7.638, 9.212], [-7.697, -8.734, 9.183], [-10.79, -4.365, 9.183], [-7.71, -2.17, 9.183], [-4.617, -6.54, 9.183], [-6.096, -7.725, 9.175], [-9.189, -3.355, 9.175], [-6.226, -0.996, 9.175], [-3.133, -5.365, 9.175], [-5.511, -5.448, 10.459], [-8.604, -1.079, 10.459], [-3.884, -1.201, 10.459], [-10.058, -5.57, 10.459], [-8.339, -7.633, 10.608], [-2.165, -3.263, 10.608], [-6.884, -3.141, 10.608], [-3.792, -7.511, 10.608], [-6.143, -1.066, 11.847], [-3.072, -5.45, 11.844], [-6.149, -7.628, 11.865], [-9.236, -3.259, 11.83], [-6.14, -4.347, 11.891], [-12.295, -8.704, 11.874], [-3.067, -2.177, 11.89], [-9.264, -6.565, 11.882], [-10.714, -7.726, 11.802], [-4.541, -3.351, 11.848], [-1.569, -0.97, 11.904], [-7.762, -5.379, 11.91], [-3.969, -0.989, 13.025], [-10.215, -5.465, 13.017], [-5.307, -5.594, 13.028], [-8.355, -1.139, 13.006], [-6.773, -3.296, 13.382], [-3.665, -7.625, 13.468], [-8.544, -7.585, 13.443], [-2.342, -3.168, 13.386], [-1.485, -1.02, 14.563], [-7.709, -5.478, 14.552], [-4.516, -0.143, 14.552], [-10.684, -4.435, 14.419], [-4.588, -3.259, 14.62], [-10.766, -7.63, 14.723], [-7.779, -2.1, 14.412], [-4.682, -6.377, 14.57], [-6.128, -7.649, 14.654], [-9.194, -3.312, 14.293], [-6.151, -1.118, 14.749], [-3.082, -5.32, 14.768], [-5.676, -5.121, 15.537], [-8.734, -1.13, 15.564], [-3.534, -1.402, 15.534], [-9.742, -5.449, 15.56], [-9.146, -1.78, 17.504], [-12.374, -1.776, 17.525], [-12.321, -4.758, 17.63], [-12.355, -7.634, 17.718], [-15.419, -1.776, 17.64], [-15.365, -4.758, 17.525], [-15.412, -7.638, 17.642], [-9.325, -4.766, 17.506], [-18.467, -7.641, 17.728], [-16.946, -3.26, 17.4], [-10.792, -3.279, 17.391], [-10.838, -6.236, 17.641], [-7.635, -0.301, 17.637], [-13.869, -3.267, 17.456], [-13.843, -6.215, 17.616], [-10.789, -0.35, 17.473], [-16.951, -6.188, 17.474], [-13.9, -0.321, 17.618], [-7.698, -0.384, 19.699], [-10.791, -0.41, 19.648], [-10.765, -3.25, 19.59], [-10.78, -6.154, 19.699], [-13.849, -0.364, 19.694], [-13.868, -3.27, 19.615], [-13.888, -6.174, 19.692], [-16.975, -3.289, 19.593], [-16.946, -6.127, 19.649], [-9.23, -1.819, 19.613], [-12.333, -1.823, 19.626], [-12.326, -4.718, 19.639], [-12.333, -7.646, 19.67], [-15.413, -1.82, 19.642], [-15.406, -4.715, 19.627], [-15.41, -7.638, 19.637], [-9.244, -4.721, 19.613], [-18.49, -7.632, 19.673], [-9.237, -1.813, 21.767], [-12.326, -1.813, 21.767], [-12.324, -4.726, 21.767], [-12.321, -7.639, 21.767], [-15.415, -1.813, 21.767], [-15.412, -4.726, 21.767], [-15.41, -7.639, 21.767], [-9.235, -4.726, 21.767], [-18.499, -7.639, 21.767], [-16.958, -3.269, 21.767], [-10.78, -3.269, 21.767], [-10.778, -6.182, 21.767], [-7.694, -0.356, 21.767], [-13.869, -3.269, 21.767], [-13.867, -6.182, 21.767], [-10.783, -0.356, 21.767], [-16.956, -6.182, 21.767], [-13.872, -0.356, 21.767], [-7.694, -0.356, 23.879], [-10.783, -0.356, 23.879], [-10.78, -3.269, 23.879], [-10.778, -6.182, 23.879], [-13.872, -0.356, 23.879], [-13.869, -3.269, 23.879], [-13.867, -6.182, 23.879], [-16.958, -3.269, 23.879], [-16.956, -6.182, 23.879], [-9.237, -1.813, 23.879], [-12.326, -1.813, 23.879], [-12.324, -4.726, 23.879], [-12.321, -7.639, 23.879], [-15.415, -1.813, 23.879], [-15.412, -4.726, 23.879], [-15.41, -7.639, 23.879], [-9.235, -4.726, 23.879], [-18.499, -7.639, 23.879]]}, "run_times": ["search of a film's placings with PET-MAD (152 atoms): 194 s on 16 vCPUs (Intel Xeon).", "r²SCAN+rVV10 relaxation of a slab, 5 runs (72 to 152 atoms): 38 to 520 s each on 16 vCPUs (AMD EPYC, Intel Xeon).", "r²SCAN+rVV10 levels of a slab (152 atoms): 138 s on 16 vCPUs (Intel Xeon)."]}